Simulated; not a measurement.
{"material": "amorphous Nb₀.₉Si₀.₁O₂.₄₅ on monolayer MoSe₂", "family": "amorphous insulators on monolayer channels", "design": {"channel": "MoSe2", "host": "Nb", "guest": "Si", "share": 0.1, "nitrogen": 0}, "what": "one periodic stack of amorphous Nb₀.₉Si₀.₁O₂.₄₅ and monolayer MoSe₂, with two interfaces", "formula": "Mo12Nb30H8O85Se24Si3", "method": "A stack is periodic, with one perfect trigonal prismatic sheet of 12 formula units between the two faces of a film of the insulator. The film was melted and quenched alone by the learned potential PET-MAD, with every mass set to 25 u, and four hydrogens on each face, which extra anions balance (two H₂O in an oxide). Restraints kept it within 21 Å, the anions apart, and each hydrogen on an anion near its face. That potential, with D3's dispersion, laid the sheet on the film and set the stack's height. Then r²SCAN+rVV10 relaxed its atoms for up to about eight steps at Γ, and r²SCAN at one other k-point lined up the sheet and the film's middle by the potentials at their atoms. The insulator's edges are medians over 6 cells of the glass alone, which PET-MAD quenched and r²SCAN relaxed. They are from PBE0 with 1/ε∞ of exact exchange, in one snapshot of PET-MAD's zero-point and 300 K vibrations. The sheet is cut from the 2H crystal, as r²SCAN+rVV10 relaxes that. Its edges are the free sheet's in HSE06, each moved as spin–orbit coupling moves r²SCAN's. The code is our DFT code, but for the crystal, the spin–orbit shifts and the glass's ε∞, which are VASP's.", "check_against_measurements": {"summary": "This method failed its check, against 20 barriers for holes by photoemission on MoS₂ and WS₂ of one or more layers. A change of insulator was 1.31 eV off (root mean square), where 0.5 was allowed and predicting no change gives 1.28. The values were 1.0 eV off, and the worst, one each of TiO₂ and ZnO, 2.5 eV. Three changes of channel on silica were 0.95 eV off, against 0.57. Six conduction edges by internal photoemission were from 0.4 eV too low to 1.4 eV too high. These figures are from before hydrogen was tethered to the anions in the melt. The channel's gap, which the barrier for electrons subtracts, is unchecked, as are the density, the permittivity and the bonds.", "properties": {}}, "caveats": ["The barriers rest on the dipoles of the film's faces, which the potential and the assumed amount of hydrogen set, and the standard errors leave that out. The potential feels no long-range field, and nothing keeps a film unpolarised. So a stack's barriers are for the film's middle, between faces whose own can differ by 2 eV. An insulator that is grown on a sheet may meet it quite differently, and its screening of the sheet's gap isn't included.", "A stack has a gap if r²SCAN gives it over 0.3 eV at its one k-point. The others are averaged in, and the mean is unsound if they are the majority.", "By our own rule, a cell is partly crystallised if its cations' strongest Bragg peak is over half a perfect crystal's. Glassy ones have 0.15 to 0.4 of it, and some lie between.", "The hybrid's gaps of these glasses can miss those of real films by about 2 eV either way. Silica's is 9.9 eV against a measured 8.9 (Afanas'ev and Stesmans, 2000).", "The quick quench leaves defects in some films, such as molecules of water, or silicon with under four anions."], "this_stack": {"electron_barrier_ev": -0.488, "hole_barrier_ev": 3.909, "r2scan_gap_at_one_k_point_ev": 0.766}, "mean_of_all_stacks": {"electron_barrier_ev": -0.085, "hole_barrier_ev": 3.506, "percent_with_a_gap": 100.0}, "partly_crystallised": false, "strongest_bragg_peak_of_the_cations": 0.294, "closest_pair_across_without_hydrogen": {"atoms": "Se–O", "angstrom": 2.95}, "hydrogens_on_no_anion": 0, "oxygens_with_two_or_more_hydrogens": 1, "silicons_with_under_four_anions": 0, "quench_ps": 13.8, "structure_from_learned_potential": {"lattice_angstrom": [[11.46, 0.0, 0.0], [-5.73, 9.924, 0.0], [0.0, 0.0, 26.105]], "sites_fractional": [["Mo", 0.1708, 0.6433, 0.0568], ["Se", 0.8361, 0.3095, 0.9943], ["Se", 0.8392, 0.3115, 0.1212], ["Mo", 0.3379, 0.9768, 0.0581], ["Se", 0.0037, 0.6433, 0.9937], ["Se", 0.0057, 0.6437, 0.1208], ["Mo", 0.1709, 0.143, 0.0577], ["Se", 0.838, 0.8108, 0.9944], ["Se", 0.838, 0.8095, 0.1215], ["Mo", 0.3387, 0.4766, 0.0562], ["Se", 0.004, 0.1415, 0.9942], ["Se", 0.005, 0.1443, 0.1212], ["Mo", 0.505, 0.8104, 0.0575], ["Se", 0.1707, 0.4764, 0.993], ["Se", 0.1718, 0.4753, 0.1187], ["Mo", 0.5048, 0.3112, 0.0584], ["Se", 0.1714, 0.9766, 0.9943], ["Se", 0.1709, 0.9764, 0.1206], ["Mo", 0.672, 0.6443, 0.0577], ["Se", 0.3384, 0.3086, 0.9936], ["Se", 0.337, 0.3112, 0.1208], ["Mo", 0.838, 0.9761, 0.0584], ["Se", 0.5067, 0.6453, 0.9934], ["Se", 0.5035, 0.6428, 0.1202], ["Mo", 0.6717, 0.1437, 0.0587], ["Se", 0.3386, 0.8115, 0.9938], ["Se", 0.3369, 0.8088, 0.1207], ["Mo", 0.8382, 0.4777, 0.0578], ["Se", 0.5058, 0.1447, 0.9962], ["Se", 0.504, 0.144, 0.1218], ["Mo", 0.0039, 0.8095, 0.0576], ["Se", 0.6715, 0.4774, 0.9946], ["Se", 0.6719, 0.478, 0.1215], ["Mo", 0.0038, 0.3089, 0.0569], ["Se", 0.6725, 0.9776, 0.9951], ["Se", 0.6704, 0.9761, 0.1217], ["Nb", 0.8155, 0.8709, 0.6561], ["O", 0.6173, 0.9437, 0.4501], ["O", 0.0506, 0.9735, 0.2393], ["Nb", 0.7983, 0.3683, 0.5341], ["Nb", 0.3885, 0.1275, 0.7177], ["O", 0.5723, 0.4636, 0.4364], ["Nb", 0.9434, 0.3805, 0.422], ["O", 0.5046, 0.1608, 0.7844], ["O", 0.9301, 0.4301, 0.5871], ["O", 0.7379, 0.7057, 0.5045], ["O", 0.8016, 0.8947, 0.8188], ["Nb", 0.9125, 0.6381, 0.6906], ["O", 0.2829, 0.0831, 0.4635], ["O", 0.7155, 0.9518, 0.6815], ["O", 0.755, 0.8172, 0.3416], ["O", 0.0249, 0.1642, 0.7691], ["Nb", 0.4236, 0.761, 0.5605], ["O", 0.21, 0.5032, 0.3124], ["Nb", 0.3311, 0.4375, 0.2954], ["O", 0.6581, 0.219, 0.5491], ["O", 0.4203, 0.3246, 0.3022], ["O", 0.5922, 0.7267, 0.4228], ["O", 0.5172, 0.025, 0.7085], ["O", 0.0947, 0.1395, 0.499], ["Nb", 0.1131, 0.1971, 0.7062], ["O", 0.5113, 0.8, 0.3478], ["O", 0.3791, 0.7712, 0.4906], ["Nb", 0.5238, 0.8649, 0.7001], ["O", 0.2889, 0.2225, 0.7163], ["Nb", 0.9533, 0.352, 0.6478], ["O", 0.5683, 0.8136, 0.2484], ["O", 0.8007, 0.2374, 0.6844], ["Nb", 0.2089, 0.9086, 0.6054], ["O", 0.1028, 0.9054, 0.4005], ["O", 0.2639, 0.9833, 0.7613], ["O", 0.7966, 0.587, 0.6317], ["Nb", 0.9839, 0.1985, 0.5346], ["O", 0.1629, 0.3308, 0.566], ["O", 0.8112, 0.4305, 0.4598], ["O", 0.3483, 0.7732, 0.7415], ["O", 0.882, 0.7988, 0.7018], ["O", 0.286, 0.7918, 0.2924], ["O", 0.6347, 0.5814, 0.8207], ["O", 0.0108, 0.0548, 0.6668], ["O", 0.9642, 0.5483, 0.2838], ["O", 0.6256, 0.103, 0.8954], ["Nb", 0.1557, 0.6124, 0.2768], ["Nb", 0.7379, 0.5631, 0.464], ["O", 0.3228, 0.3899, 0.3768], ["O", 0.6243, 0.3528, 0.8626], ["O", 0.5183, 0.7591, 0.8523], ["O", 0.4044, 0.9142, 0.84], ["Si", 0.2723, 0.4608, 0.4187], ["Nb", 0.4464, 0.8049, 0.422], ["O", 0.8471, 0.6606, 0.4109], ["O", 0.5662, 0.7503, 0.7448], ["O", 0.5227, 0.5141, 0.5701], ["O", 0.4572, 0.8007, 0.6376], ["Nb", 0.5131, 0.3821, 0.3646], ["O", 0.1773, 0.5984, 0.2127], ["O", 0.4169, 0.5495, 0.2402], ["O", 0.3198, 0.617, 0.4089], ["Nb", 0.2868, 0.0174, 0.395], ["O", 0.0326, 0.0483, 0.3351], ["Nb", 0.3429, 0.4202, 0.5431], ["O", 0.3677, 0.1101, 0.8893], ["O", 0.9723, 0.5058, 0.6816], ["O", 0.5664, 0.2671, 0.7003], ["O", 0.312, 0.8498, 0.5747], ["O", 0.2735, 0.0435, 0.3244], ["O", 0.3172, 0.0398, 0.6545], ["O", 0.9976, 0.545, 0.3842], ["O", 0.3374, 0.2505, 0.5398], ["O", 0.3177, 0.134, 0.2191], ["O", 0.7144, 0.0836, 0.7782], ["O", 0.0704, 0.7243, 0.7391], ["Si", 0.2189, 0.1145, 0.5121], ["O", 0.4808, 0.9856, 0.221], ["Nb", 0.5195, 0.161, 0.8591], ["O", 0.5969, 0.8053, 0.5427], ["O", 0.0673, 0.7727, 0.6371], ["O", 0.6979, 0.449, 0.3428], ["Nb", 0.7249, 0.8758, 0.4776], ["Nb", 0.8587, 0.0788, 0.8092], ["O", 0.5319, 0.5744, 0.3361], ["Nb", 0.6765, 0.2118, 0.7388], ["Nb", 0.2249, 0.8048, 0.7757], ["O", 0.9239, 0.3055, 0.4976], ["O", 0.775, 0.3476, 0.7836], ["Nb", 0.4789, 0.909, 0.2778], ["Nb", 0.9389, 0.8953, 0.3672], ["O", 0.4505, 0.2135, 0.389], ["Si", 0.6012, 0.7266, 0.359], ["O", 0.8335, 0.0289, 0.5194], ["O", 0.9218, 0.1976, 0.6005], ["O", 0.7488, 0.5101, 0.5385], ["O", 0.9458, 0.7555, 0.3218], ["Nb", 0.8851, 0.5825, 0.3416], ["O", 0.6523, 0.7049, 0.6418], ["Nb", 0.6246, 0.7386, 0.81], ["O", 0.1099, 0.379, 0.4223], ["O", 0.33, 0.5812, 0.5692], ["O", 0.1057, 0.3442, 0.6787], ["Nb", 0.212, 0.1152, 0.269], ["O", 0.5765, 0.0577, 0.3223], ["O", 0.8854, 0.156, 0.8681], ["O", 0.1986, 0.2823, 0.2645], ["O", 0.1606, 0.9914, 0.554], ["O", 0.335, 0.453, 0.4745], ["O", 0.7912, 0.5561, 0.7429], ["O", 0.8372, 0.2527, 0.3829], ["O", 0.8673, 0.9215, 0.4329], ["Nb", 0.71, 0.6449, 0.5831], ["O", 0.3627, 0.9052, 0.401], ["Nb", 0.7449, 0.4948, 0.8162], ["O", 0.8894, 0.5952, 0.8507], ["O", 0.1555, 0.7231, 0.84], ["O", 0.8565, 0.8381, 0.5897], ["H", 0.6192, 0.1525, 0.3153], ["H", 0.0583, 0.9385, 0.2066], ["H", 0.4843, 0.6475, 0.2418], ["H", 0.6043, 0.846, 0.2146], ["H", 0.7206, 0.1318, 0.8912], ["H", 0.3434, 0.8807, 0.8692], ["H", 0.0578, 0.6729, 0.8478], ["H", 0.457, 0.8666, 0.844]]}, "structure_after_r2scan": {"lattice_angstrom": [[11.46, 0.0, 0.0], [-5.73, 9.924, 0.0], [0.0, 0.0, 26.105]], "sites_fractional": [["Mo", 0.2366, 0.6618, 0.0524], ["Se", 0.9044, 0.3296, 0.99], ["Se", 0.9059, 0.331, 0.1172], ["Mo", 0.4045, 0.9966, 0.0533], ["Se", 0.0694, 0.6622, 0.989], ["Se", 0.0709, 0.663, 0.1164], ["Mo", 0.2383, 0.1629, 0.0536], ["Se", 0.904, 0.8305, 0.9896], ["Se", 0.904, 0.8293, 0.1172], ["Mo", 0.4047, 0.496, 0.052], ["Se", 0.0715, 0.1624, 0.9899], ["Se", 0.0724, 0.1642, 0.1173], ["Mo", 0.5702, 0.8292, 0.053], ["Se", 0.2372, 0.4954, 0.9885], ["Se", 0.2402, 0.4965, 0.1159], ["Mo", 0.5715, 0.3304, 0.053], ["Se", 0.2361, 0.9951, 0.9903], ["Se", 0.2368, 0.9947, 0.117], ["Mo", 0.7378, 0.6636, 0.0532], ["Se", 0.4042, 0.3282, 0.9889], ["Se", 0.4053, 0.3313, 0.1166], ["Mo", 0.905, 0.9966, 0.0539], ["Se", 0.5722, 0.664, 0.9889], ["Se", 0.5697, 0.6621, 0.1165], ["Mo", 0.7381, 0.1638, 0.0542], ["Se", 0.4037, 0.83, 0.9892], ["Se", 0.4022, 0.8274, 0.1163], ["Mo", 0.9041, 0.4964, 0.0532], ["Se", 0.5734, 0.1642, 0.9901], ["Se", 0.5705, 0.164, 0.1174], ["Mo", 0.0697, 0.8286, 0.0531], ["Se", 0.7385, 0.498, 0.9895], ["Se", 0.7376, 0.4967, 0.1169], ["Mo", 0.0718, 0.3299, 0.0531], ["Se", 0.7387, 0.9969, 0.9904], ["Se", 0.7364, 0.9952, 0.1174], ["Nb", 0.7959, 0.864, 0.6581], ["O", 0.5917, 0.9348, 0.4533], ["O", 0.0713, 0.9868, 0.2351], ["Nb", 0.789, 0.3749, 0.5368], ["Nb", 0.3535, 0.1197, 0.7206], ["O", 0.5543, 0.4629, 0.4383], ["Nb", 0.9207, 0.3758, 0.4224], ["O", 0.4802, 0.1565, 0.785], ["O", 0.9302, 0.4334, 0.5857], ["O", 0.7177, 0.7032, 0.5057], ["O", 0.7633, 0.9021, 0.836], ["Nb", 0.8931, 0.6321, 0.6921], ["O", 0.2614, 0.0821, 0.4638], ["O", 0.7037, 0.956, 0.6777], ["O", 0.7292, 0.8095, 0.3445], ["O", 0.9431, 0.1095, 0.7641], ["Nb", 0.4076, 0.7557, 0.567], ["O", 0.1876, 0.4925, 0.3151], ["Nb", 0.3168, 0.4407, 0.2958], ["O", 0.6492, 0.2319, 0.5572], ["O", 0.4081, 0.3253, 0.3031], ["O", 0.5671, 0.7179, 0.4266], ["O", 0.4833, 0.024, 0.7033], ["O", 0.0692, 0.1311, 0.5012], ["Nb", 0.0659, 0.17, 0.7117], ["O", 0.4853, 0.7928, 0.3521], ["O", 0.361, 0.7608, 0.4965], ["Nb", 0.5185, 0.8777, 0.7049], ["O", 0.2429, 0.202, 0.7271], ["Nb", 0.9319, 0.3464, 0.6481], ["O", 0.5599, 0.8082, 0.2521], ["O", 0.763, 0.24, 0.6766], ["Nb", 0.1852, 0.9022, 0.6069], ["O", 0.0839, 0.9064, 0.4004], ["O", 0.2452, 0.9719, 0.7656], ["O", 0.7727, 0.5763, 0.6344], ["Nb", 0.9601, 0.1931, 0.5359], ["O", 0.1391, 0.3309, 0.5651], ["O", 0.7919, 0.4281, 0.4619], ["O", 0.3427, 0.7748, 0.7447], ["O", 0.8619, 0.7911, 0.7049], ["O", 0.2669, 0.7744, 0.2826], ["O", 0.6292, 0.5792, 0.8224], ["O", 0.9936, 0.0424, 0.6633], ["O", 0.9426, 0.5404, 0.2857], ["O", 0.647, 0.0731, 0.8706], ["Nb", 0.1305, 0.5923, 0.2737], ["Nb", 0.7216, 0.5621, 0.4648], ["O", 0.3019, 0.3834, 0.3781], ["O", 0.6231, 0.3348, 0.8648], ["O", 0.4795, 0.7279, 0.851], ["O", 0.3921, 0.9044, 0.841], ["Si", 0.2474, 0.4513, 0.4196], ["Nb", 0.4193, 0.7962, 0.4259], ["O", 0.8314, 0.6613, 0.4126], ["O", 0.5745, 0.7697, 0.7486], ["O", 0.5062, 0.5076, 0.5691], ["O", 0.448, 0.7981, 0.6442], ["Nb", 0.4936, 0.3791, 0.3669], ["O", 0.1307, 0.5446, 0.2119], ["O", 0.4013, 0.5623, 0.244], ["O", 0.2941, 0.6085, 0.4122], ["Nb", 0.2682, 0.0154, 0.3956], ["O", 0.9979, 0.0419, 0.3378], ["Nb", 0.3209, 0.415, 0.5445], ["O", 0.3752, 0.097, 0.8914], ["O", 0.9554, 0.501, 0.6809], ["O", 0.5261, 0.264, 0.7017], ["O", 0.2971, 0.8463, 0.5816], ["O", 0.2605, 0.0468, 0.3254], ["O", 0.2755, 0.0366, 0.6572], ["O", 0.977, 0.5431, 0.387], ["O", 0.3105, 0.2433, 0.5428], ["O", 0.3452, 0.1542, 0.2185], ["O", 0.6637, 0.0639, 0.767], ["O", 0.0563, 0.7142, 0.7388], ["Si", 0.1952, 0.1079, 0.5131], ["O", 0.4807, 0.9879, 0.223], ["Nb", 0.5179, 0.1451, 0.856], ["O", 0.5789, 0.7984, 0.5479], ["O", 0.0422, 0.7643, 0.6368], ["O", 0.6792, 0.4484, 0.3457], ["Nb", 0.7023, 0.8685, 0.48], ["Nb", 0.8011, 0.0785, 0.8173], ["O", 0.5075, 0.569, 0.3389], ["Nb", 0.646, 0.2085, 0.7339], ["Nb", 0.2091, 0.7942, 0.7769], ["O", 0.8998, 0.2983, 0.4976], ["O", 0.7503, 0.3317, 0.7816], ["Nb", 0.4619, 0.9002, 0.278], ["Nb", 0.9152, 0.8894, 0.3686], ["O", 0.4324, 0.211, 0.3914], ["Si", 0.5761, 0.7205, 0.3628], ["O", 0.8095, 0.0226, 0.5213], ["O", 0.9003, 0.1897, 0.6021], ["O", 0.7454, 0.5205, 0.5398], ["O", 0.9248, 0.752, 0.3219], ["Nb", 0.8667, 0.5797, 0.342], ["O", 0.6337, 0.696, 0.6447], ["Nb", 0.61, 0.7347, 0.8147], ["O", 0.0848, 0.3685, 0.4222], ["O", 0.3173, 0.5756, 0.5763], ["O", 0.0677, 0.3224, 0.6846], ["Nb", 0.2301, 0.1309, 0.2644], ["O", 0.538, 0.0436, 0.3272], ["O", 0.9094, 0.2083, 0.8562], ["O", 0.1968, 0.2858, 0.2611], ["O", 0.1402, 0.9802, 0.5528], ["O", 0.3094, 0.4436, 0.4759], ["O", 0.7754, 0.5438, 0.7444], ["O", 0.8118, 0.2537, 0.3818], ["O", 0.8427, 0.9149, 0.435], ["Nb", 0.6899, 0.6395, 0.5849], ["O", 0.3329, 0.893, 0.4054], ["Nb", 0.73, 0.4847, 0.8188], ["O", 0.8794, 0.5847, 0.85], ["O", 0.1447, 0.7156, 0.8415], ["O", 0.8355, 0.8302, 0.5912], ["H", 0.587, 0.1381, 0.3186], ["H", 0.0796, 0.9504, 0.2025], ["H", 0.4767, 0.6609, 0.2465], ["H", 0.6073, 0.8454, 0.2199], ["H", 0.7069, 0.1177, 0.8996], ["H", 0.331, 0.8835, 0.8699], ["H", 0.0472, 0.6623, 0.8493], ["H", 0.4315, 0.8445, 0.8462]]}, "definitions": "The barrier for holes is the channel's valence edge less the insulator's, and that for electrons is the insulator's conduction edge less the channel's. By our own rule, the glass's valence edge passes over one filled level for every 20 anions, which in oxides usually puts it 0.2 to 0.7 eV under the highest, and with nitrogen can put it further. Its conduction edge passes over up to as many empty levels that are spread over fewer than ten atoms.", "run_times": ["r²SCAN and HSE06 on the channel in our DFT code, 2 runs (3 to 12 atoms): 10 to 58 s each on 16 vCPUs (AMD EPYC).", "melt, quench and vibrations of the glass with PET-MAD, 6 runs (100 atoms): 766 to 1,734 s each on 4 vCPUs (AMD EPYC, Intel Xeon).", "r²SCAN relaxation of the glass in our DFT code, 6 runs (100 atoms): 225 to 1,044 s each on 16 vCPUs (AMD EPYC, Intel Xeon).", "levels of the glass in our DFT code, once with HSE06 and twice with dielectric-dependent PBE0, 6 runs (100 atoms): 267 to 774 s each on 16 vCPUs (AMD EPYC, Intel Xeon).", "melt and quench of the film with PET-MAD, 16 runs (126 atoms): 2,004 to 3,536 s each on 4 vCPUs (AMD EPYC).", "relaxation of the sheet on the film with PET-MAD and D3, 16 runs (162 atoms): 391 to 1,200 s each on 4 vCPUs (AMD EPYC).", "r²SCAN+rVV10 relaxation of the stack in our DFT code, 16 runs (162 atoms): 89 to 270 s each on 16 vCPUs (AMD EPYC, Intel Xeon)."]}